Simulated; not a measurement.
{"formula": "BaCa2ZnF8", "space_group": "P-1", "property": "effective masses", "method": {"name": "r²SCAN without spin–orbit coupling or phonons, as the bare bands' conductivity masses, averaged over each edge's carriers at 300 K", "program": "The DFT code and BoltzTraP2 26.3.1", "known_error": "We have no test on bands as narrow as its holes', whose masses depend strongly on the functional, and whose real carriers often hop as small polarons, while in our tests the electrons' masses of 12 semiconductors were 8% off HSE06's."}, "notes": ["A carrier's mass is the harmonic mean over directions.", "The distance to the next band is the least at one k-point, among the states within 0.1 eV of the edge.", "Coordinates of k are in the reciprocal axes of the conventional cell.", "The remaining notes are on the crystal's structure and ground state.", "The gap of a halide in r²SCAN is typically 25 to 35% too narrow, by our tests."], "structure": {"cell": {"a": 4.345, "b": 5.444, "c": 7.574, "alpha": 90.92, "beta": 85.96, "gamma": 87.83}, "sites": [["Ba", "1a", 0, 0, 0], ["Ca", "2i", 0.4488, 0.5117, 0.2677], ["Zn", "1b", 0, 0, 0.5], ["F", "2i", 0.0657, 0.3111, 0.7292], ["F", "2i", 0.1638, 0.171, 0.297], ["F", "2i", 0.3577, 0.7486, 0.5141], ["F", "2i", 0.4911, 0.7294, 1.0036]], "relaxed_in": "r²SCAN", "starting_structure": "a calculated one from the Alexandria database"}, "values": {"electron_mass_mₑ": 0.61, "electron_masses_by_direction_mₑ": {"at 23° from [1−1−1]": 0.55, "at 14° from [1−11]": 0.62, "at 21° from a": 0.67}, "electron_density_of_states_mass_mₑ": 0.6, "effective_density_of_conduction_states_at_300_K_per_cm3": 1.2e+19, "conduction_bottom_at": "Γ", "distance_to_the_next_conduction_band_eV": 1.49, "hole_mass_mₑ": 6.6, "hole_masses_by_direction_mₑ": {"at 8° from [1−10]": 3.2, "at 17° from [011]": 10, "at 26° from [110]": 23}, "hole_density_of_states_mass_mₑ": 7.8, "effective_density_of_valence_states_at_300_K_per_cm3": 5.5e+20, "valence_top_at": "zone-boundary point k = (0.5, 0, 0.5)", "distance_to_the_next_valence_band_eV": 0.68}, "ground_state": {"method": "r²SCAN", "program": "dft", "energy_above_hull_meV_per_atom": 115, "magnetic_order": "none"}, "run_times": {"this_property": ["r²SCAN single point with band energies, 5 runs (12 atoms, 48 k-points): from 9 s (bands at 261 k-points) to 11 s (bands at 320 k-points) on 16 vCPUs (AMD EPYC), summing to 51 s.", "BoltzTraP2, band interpolation and Boltzmann transport (12 atoms, 2 bands, 659 irreducible k-points): 8 s on 4 vCPUs (AMD EPYC).", "Together these used 14 vCPU-minutes."]}}